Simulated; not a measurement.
{"formula": "Pt2TiIn", "space_group": "Pmmn", "property": "relaxed structure and formation energy", "method": {"name": "r²SCAN", "program": "our DFT code", "known_error": "On alloys and other crystals with few anions or none in our tests, it missed measured formation enthalpies by 0.05 eV per atom and volumes by 1.5% on average. Its competing phases and elements may have used any of our builds. Put on one zero, their energies agreed within 0.13 meV per atom in nine of ten, but about one magnetic run in fifty ended in another state."}, "notes": ["A learned potential took the relaxation's first steps, and DFT finished it. No distortion of lower symmetry was looked for, except any that an order of spins or orbitals brings, so the crystal may be unstable against one.", "The values with spin–orbit coupling rest on a further run, with no atom moved. All the others leave it out. In our tests on six compounds, our DFT code and VASP differed by 0.01 eV per atom on average in the coupling's effect on the formation energy.", "The hull is built from a list of measured and predicted phases of these elements, in the same method. Most of those were relaxed by a learned potential and then loosely by DFT, which in a few left the potential's cell as it was.", "In our tests the cohesive energies of 22 transition metals missed by 0.4 eV per atom on average, and a compound carries its elements' errors in proportion.", "The states at the Fermi level are averaged over about 0.1 eV.", "The formation energy is relative to fcc Pt, ω-Ti (lower in r²SCAN than its usual form) and tetragonal In."], "structure": {"origin_choice": 2, "cell": {"a": 4.751, "b": 5.7, "c": 4.849}, "sites": [["Pt", "4e", 0.25, 0.5008, 0.1939], ["Ti", "2a", 0.25, 0.25, 0.7088], ["In", "2b", 0.25, 0.75, 0.6934]], "relaxed_in": "r²SCAN", "before_relaxation": {"source": "a calculated one from the Alexandria database", "space_group": "Pmmn", "origin_choice": 2, "cell": {"a": 4.78, "b": 5.727, "c": 4.895}, "sites": [["Pt", "4e", 0.25, 0.5006, 0.1931], ["Ti", "2a", 0.25, 0.25, 0.7081], ["In", "2b", 0.25, 0.75, 0.692]]}}, "values": {"formation_energy_eV_per_atom": -0.795, "energy_above_hull_meV_per_atom": 70, "cohesive_energy_eV_per_atom": 5.41, "band_gap_eV": 0.0, "states_at_fermi_level_per_eV_per_atom": 0.66, "unenhanced_sommerfeld_coefficient_mJ_per_K2_per_mol_of_atoms": 1.56, "density_g_per_cm3": 13.98, "volume_Å3_per_atom": 16.42, "magnetic_order": "none", "formation_energy_with_spin_orbit_eV_per_atom": -0.772, "band_gap_with_spin_orbit_eV": 0.0, "states_at_fermi_level_with_spin_orbit_per_eV_per_atom": 0.65, "dimensions_of_bonding": 3, "is_polar": false, "nearest_neighbours_Å": {"Pt–Ti": 2.75, "Pt–In": 2.81}, "neighbours": {"Pt": "4 Ti (1 at 2.75, 2 at 2.81 and 1 at 2.88 Å), 4 In (2 at 2.81 and 2 at 2.83 Å) and 4 Pt (1 at 2.84, 1 at 2.86 and 2 at 3.03 Å) [anticuboctahedron]", "Ti": "8 Pt (2 at 2.75, 4 at 2.81 and 2 at 2.88 Å) and 4 In (2 at 2.85 and 2 at 3.07 Å) [anticuboctahedron]", "In": "8 Pt (4 at 2.81 and 4 at 2.83 Å) and 4 Ti (2 at 2.85 and 2 at 3.07 Å) [anticuboctahedron]"}, "lowest_mixture_of_other_formulas": [{"formula": "Ti3Pt5", "space_group": "Ibam", "share_of_atoms": 0.5, "formation_energy_eV_per_atom": -1.021, "structure_is_from": "the Materials Project"}, {"formula": "PtIn2", "space_group": "Fm-3m", "share_of_atoms": 0.375, "formation_energy_eV_per_atom": -0.608, "structure_is_from": "the Materials Project"}, {"formula": "TiPt", "space_group": "P2_1/m", "share_of_atoms": 0.125, "formation_energy_eV_per_atom": -1.005, "structure_is_by_analogy": true}], "energy_above_that_mixture_meV_per_atom": 70}, "notes_on_the_results": {"notes": ["Another structure of this formula, one from the Materials Project in space group P4/mmm, lies 15 meV per atom above the crystal.", "No lower state came from starting with parallel or opposed spins."]}, "run_times": {"relaxation_and_ground_state": ["The learned potential PET-MAD, first guess at the structure, which DFT may not use (8 atoms): 15 s on 4 vCPUs (AMD EPYC).", "Our DFT code, r²SCAN single point, 9 runs (8 atoms): from 9 s (240 k-points, light settings) to 41 s (672 k-points) on 4 vCPUs (Intel Xeon), summing to 3.7 min.", "Our DFT code, r²SCAN single point, 4 runs (16 atoms, spin-polarised, light settings): from 19 s to 26 s (both of those: 120 k-points) on 16 vCPUs (Intel Xeon), summing to 89 s.", "Our DFT code, r²SCAN relaxation, 2 runs (8 atoms): 18 s (300 k-points, 5 steps) and 19 s (672 k-points, 4 steps) on 16 vCPUs (Intel Xeon).", "Our DFT code, r²SCAN single point with band energies (8 atoms, 336 k-points, bands at 300 k-points): 7 s on 16 vCPUs (AMD EPYC).", "Our DFT code, r²SCAN single point with density of states (8 atoms, 180 k-points, 1,440-point k-mesh for the density of states): 19 s on 16 vCPUs (Intel Xeon).", "Our DFT code, r²SCAN+SOC single point with density of states (8 atoms, 180 k-points, 1,440-point k-mesh for the density of states): 35 s on 16 vCPUs (Intel Xeon).", "Together these used 66 vCPU-minutes."]}}